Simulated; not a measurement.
{"material": "amorphous Ge₅₅Ta₄₅ oxide", "nominal_atomic_percent": {"Ge": 17.05, "O": 68.99, "Ta": 13.95}, "how_its_cells_were_made": "The learned potential PET-MAD-S 1.6 cooled 6 melts of about 100 atoms (starting temperature 3900 to 4300 K) at 85 to 94 K/ps, with its pressure corrected to DFT's, to 45% of their starting temperature, and then to 300 K in a few ps. VASP, in r²SCAN+rVV10 without spin, then relaxed each glass's atoms and volume at 0 K. Springs kept the hot anions from pairing. So fast a quench leaves more disorder than a real glass has, and the composition may really crystallise or unmix.", "cell": "Number 6 of 6. One cell's values scatter about the glass's.", "atoms_in_the_cell": {"Ge": 17, "O": 69, "Ta": 14}, "structure": {"method": "A learned potential's quench, last relaxed in r²SCAN+rVV10 by our DFT code.", "cubic_cell_side_angstrom": 11.321, "positions_angstrom": {"Ge": [[7.11, 9.42, 4.75], [2.95, 7.16, 8.76], [2.92, 11.31, 9.04], [1.6, 0.82, 3.21], [10.45, 7.73, 8.71], [8.69, 5.08, 9.26], [0.44, 0.19, 11.01], [4.33, 3.68, 0.44], [7.18, 5.82, 2.06], [1.97, 2.68, 10.06], [3.1, 10.9, 5.83], [11.25, 8.07, 0.58], [10.24, 5.35, 5.72], [1.3, 4.64, 7.83], [8.45, 9.98, 8.86], [7.52, 3.82, 6.67], [8.49, 3.4, 0.74]], "O": [[4.49, 0.81, 6.14], [11.28, 1.53, 6.92], [0.81, 3.56, 9.1], [8.34, 3.73, 8.21], [7.93, 1.84, 0.33], [4.37, 10.54, 8.38], [5.25, 1.01, 3.13], [0.13, 11.23, 3.06], [10.56, 6.47, 0.83], [5.92, 4.46, 6.94], [6.56, 8.5, 6.13], [8.8, 9.22, 4.43], [6.34, 9.0, 3.2], [4.38, 7.67, 0.4], [7.17, 4.11, 1.66], [3.39, 10.87, 10.77], [4.53, 6.28, 5.52], [3.73, 7.79, 3.45], [2.94, 4.25, 7.31], [8.84, 8.35, 8.38], [4.13, 9.73, 1.67], [10.31, 7.05, 6.05], [9.89, 3.57, 1.81], [1.11, 1.79, 11.3], [6.99, 10.4, 8.01], [10.94, 8.43, 10.24], [2.39, 0.73, 4.73], [2.79, 0.64, 1.98], [3.74, 7.94, 7.39], [1.12, 10.13, 0.52], [10.1, 0.3, 0.03], [1.2, 2.53, 3.12], [3.85, 3.93, 2.11], [4.82, 2.01, 0.4], [1.62, 7.85, 1.01], [8.11, 10.01, 10.56], [2.14, 11.03, 7.33], [4.91, 3.16, 4.81], [10.99, 10.26, 5.74], [1.46, 6.3, 8.46], [1.01, 11.21, 9.33], [6.82, 11.11, 4.97], [8.57, 4.82, 5.68], [10.12, 9.04, 1.53], [7.26, 6.02, 9.54], [8.75, 6.08, 2.76], [3.08, 1.74, 9.09], [5.77, 6.23, 3.0], [6.34, 11.06, 0.9], [10.9, 5.13, 4.12], [2.68, 4.62, 4.68], [4.14, 6.1, 9.42], [5.44, 4.89, 11.24], [7.24, 2.29, 5.88], [1.13, 5.21, 2.1], [9.12, 4.35, 10.77], [8.71, 11.0, 2.4], [6.74, 7.09, 0.85], [9.71, 11.06, 8.4], [5.76, 8.19, 9.19], [10.1, 5.99, 8.74], [11.23, 8.38, 3.8], [2.85, 3.93, 10.88], [0.06, 4.43, 6.66], [1.76, 7.04, 5.65], [2.08, 9.4, 5.26], [4.4, 9.63, 5.75], [2.63, 8.52, 9.79], [0.24, 8.63, 7.66]], "Ta": [[0.03, 11.21, 7.41], [0.32, 8.4, 5.66], [10.13, 9.87, 3.21], [5.15, 7.93, 2.24], [3.43, 7.85, 5.37], [8.26, 11.32, 0.62], [5.7, 6.63, 10.41], [10.47, 5.29, 2.29], [4.26, 4.49, 5.96], [4.65, 0.42, 1.45], [5.53, 9.26, 7.66], [2.22, 4.07, 3.02], [5.78, 1.39, 4.98], [2.85, 9.14, 0.26]]}}, "density": {"method": "The volume that VASP's r²SCAN+rVV10 gave after the learned potential's quench.", "known_error": "It was 4% from the measured density (root mean square) in 45 oxide glasses and dense films.", "g_per_cm3": 5.58}, "thermal_conductivity": {"method": "Calculated by the harmonic theory of Allen and Feldman, in r²SCAN+rVV10 without spin, by our plane-wave PAW DFT code. That relaxed the cell's atoms again at its volume, to 0.003 eV/Å, and found its force constants by perturbation theory, at 500 eV and Γ. They were interpolated to 4×4×4 wavevectors, with the long-ranged forces of the Born charges. A mode's diffusivity sums its couplings to the others by the heat flux, and we gave that sum's delta function a Gaussian's standard deviation of 1.1 meV, which is four spacings of the lower half of the modes. The modes have Bose–Einstein statistics, and the structure is frozen at every temperature. Anharmonicity, the long free paths of sound waves, any electrons' heat and a film's interfaces are left out.", "known_error": "It usually reads low, and it failed its check on films. For about 55 bulk oxide glasses at room temperature, it gave a median 0.8 of the measured value, and 0.65 to 1.1 for eight in ten. About a quarter of those were measured as diffusivities, which we multiplied by our own heat capacities. For 19 oxide and nitride films the median was 0.8 too, but that range was 0.5 to 1.6, and it predicted the changes between one laboratory's films no better than assuming none. In–Zn and In–Ga–Zn oxides read 0.45 to 0.75, and no oxide of Hf or Zr could be checked. Other temperatures are nearly unchecked, and the cold values can be much lower still, as Si₃N₄'s was at 100 K.", "cautions": ["Some of these results are doubtful; see the notes after them."], "at_300_k_w_per_m_k": 0.565, "along_x_y_and_z_at_300_k_w_per_m_k": [0.594, 0.507, 0.596], "by_temperature_w_per_m_k": {"100 K": 0.327, "150 K": 0.422, "200 K": 0.485, "250 K": 0.531, "300 K": 0.565, "400 K": 0.612, "500 K": 0.64, "600 K": 0.658}, "notes_on_the_results": {"cautions": ["In this cell, some interpolated modes away from Γ are imaginary, and are left out."]}}, "dielectric_response": {"method": "Perturbation theory in r²SCAN+rVV10 by our DFT code, on a shifted 2×2×2 mesh, with the ions' part from the harmonic modes at Γ. One soft mode can dominate that part in a cell.", "known_error": "These weren't themselves checked against measurements. In 356 oxide cells both constants were a median 2% above those of a method in VASP, whose static constant erred by about 25% against measured oxides. That one was 1.6 to 1.8 times too high for five of nine films with much La or Zr, and only 0.4 to 0.6 of the four highest measured constants, those of Nb₂O₅, SrTa₂O₆, LaLuO₃ and a bismuth borate.", "electronic_dielectric_constant": 3.39, "static_dielectric_constant": 11.2, "mean_born_charges_e": {"Ge": 3.8, "O": -2.08, "Ta": 5.61}}, "run_times": ["r²SCAN+rVV10 relaxation, perturbation theory with a field and Allen–Feldman sums in our DFT code (100 atoms): 535 s on 16 vCPUs (AMD EPYC)."]}